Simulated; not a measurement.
{"material": "amorphous Zn₈₀Mg₁₁Ga₉ oxide", "nominal_atomic_percent": {"Ga": 4.4, "Mg": 5.38, "O": 51.1, "Zn": 39.12}, "how_its_cells_were_made": "The learned potential PET-MAD-S 1.6 cooled 6 melts of about 100 atoms (starting temperature 2300 to 2500 K) at 51 to 160 K/ps, with its pressure corrected to DFT's, to 45% of their starting temperature, and then to 300 K in a few ps. VASP, in r²SCAN+rVV10 without spin, then relaxed each glass's atoms and volume at 0 K. Springs kept the hot anions from pairing. So fast a quench leaves more disorder than a real glass has, and the composition may really crystallise or unmix.", "cell": "Number 6 of 6. One cell's values scatter about the glass's.", "atoms_in_the_cell": {"Ga": 4, "Mg": 5, "O": 50, "Zn": 39}, "structure": {"method": "A learned potential's quench, last relaxed in r²SCAN+rVV10 by our DFT code.", "cubic_cell_side_angstrom": 10.713, "positions_angstrom": {"Ga": [[10.07, 7.31, 0.58], [1.55, 3.46, 5.8], [1.93, 6.28, 1.29], [1.39, 1.01, 4.44]], "Mg": [[5.15, 4.55, 0.06], [7.73, 0.5, 8.62], [7.09, 8.24, 9.75], [1.72, 0.27, 7.54], [3.43, 0.37, 2.26]], "O": [[8.05, 10.21, 3.0], [2.41, 2.76, 4.25], [7.95, 6.55, 8.98], [7.38, 4.55, 6.31], [8.09, 9.28, 8.19], [2.45, 6.33, 7.8], [5.84, 8.82, 0.66], [3.14, 3.55, 6.74], [0.05, 8.51, 9.99], [6.93, 7.18, 6.45], [1.05, 1.55, 6.2], [5.55, 9.88, 5.32], [1.66, 0.67, 9.45], [8.47, 8.27, 0.69], [0.58, 7.3, 2.21], [9.61, 0.9, 8.27], [2.37, 1.78, 1.44], [9.27, 5.6, 0.91], [4.62, 5.39, 4.61], [6.41, 5.85, 0.87], [8.66, 1.73, 5.34], [7.7, 0.61, 10.62], [9.35, 4.81, 3.9], [5.58, 2.26, 4.88], [1.37, 4.64, 2.0], [10.54, 0.07, 0.81], [3.06, 8.54, 9.69], [10.63, 1.69, 3.47], [3.57, 10.64, 7.06], [0.88, 9.19, 7.5], [5.05, 5.59, 8.85], [7.69, 3.09, 2.39], [10.08, 6.9, 6.32], [6.38, 1.54, 7.6], [0.28, 9.89, 4.43], [3.68, 6.57, 1.49], [0.96, 6.1, 10.42], [6.84, 6.49, 3.31], [4.67, 0.74, 10.02], [2.84, 0.01, 4.04], [10.04, 2.77, 0.3], [2.58, 9.45, 1.57], [2.38, 8.08, 4.87], [5.35, 0.68, 2.35], [6.84, 3.49, 10.09], [4.67, 3.82, 2.01], [5.51, 8.68, 8.49], [3.87, 3.4, 9.74], [1.47, 5.29, 5.04], [10.63, 3.96, 6.73]], "Zn": [[9.21, 5.08, 5.82], [2.82, 3.41, 2.42], [4.14, 10.03, 8.86], [6.94, 7.61, 1.74], [9.94, 2.06, 6.78], [4.19, 7.26, 8.68], [0.08, 4.47, 0.38], [1.44, 7.63, 8.92], [4.17, 3.53, 5.08], [3.08, 6.36, 5.02], [6.63, 5.64, 7.79], [9.36, 0.16, 4.15], [6.34, 10.42, 3.69], [6.46, 5.97, 5.08], [2.97, 1.82, 10.3], [9.09, 2.87, 3.76], [0.45, 1.7, 1.65], [8.04, 2.46, 0.54], [5.01, 0.94, 6.26], [5.5, 2.36, 9.15], [3.55, 9.54, 5.4], [7.11, 2.65, 6.1], [5.87, 2.52, 2.84], [9.99, 9.59, 8.49], [8.64, 7.48, 7.42], [3.42, 4.59, 8.28], [8.77, 10.14, 1.18], [5.96, 0.06, 0.61], [6.31, 8.93, 6.78], [7.79, 5.22, 10.34], [7.98, 5.13, 2.4], [0.55, 8.48, 5.75], [0.86, 5.81, 6.9], [1.41, 9.82, 0.06], [5.1, 5.67, 2.58], [10.54, 1.28, 9.88], [0.34, 5.55, 3.45], [1.52, 8.93, 3.15], [3.99, 8.35, 0.75]]}}, "density": {"method": "The volume that VASP's r²SCAN+rVV10 gave after the learned potential's quench.", "known_error": "It was 4% from the measured density (root mean square) in 45 oxide glasses and dense films.", "g_per_cm3": 5.06}, "thermal_conductivity": {"method": "Calculated by the harmonic theory of Allen and Feldman, in r²SCAN+rVV10 without spin, by our plane-wave PAW DFT code. That relaxed the cell's atoms again at its volume, to 0.003 eV/Å, and found its force constants by perturbation theory, at 500 eV and Γ. They were interpolated to 4×4×4 wavevectors, with the long-ranged forces of the Born charges. A mode's diffusivity sums its couplings to the others by the heat flux, and we gave that sum's delta function a Gaussian's standard deviation of 1 meV, which is four spacings of the lower half of the modes. The modes have Bose–Einstein statistics, and the structure is frozen at every temperature. Anharmonicity, the long free paths of sound waves, any electrons' heat and a film's interfaces are left out.", "known_error": "It usually reads low, and it failed its check on films. For about 55 bulk oxide glasses at room temperature, it gave a median 0.8 of the measured value, and 0.65 to 1.1 for eight in ten. About a quarter of those were measured as diffusivities, which we multiplied by our own heat capacities. For 19 oxide and nitride films the median was 0.8 too, but that range was 0.5 to 1.6, and it predicted the changes between one laboratory's films no better than assuming none. In–Zn and In–Ga–Zn oxides read 0.45 to 0.75, and no oxide of Hf or Zr could be checked. Other temperatures are nearly unchecked, and the cold values can be much lower still, as Si₃N₄'s was at 100 K.", "at_300_k_w_per_m_k": 0.755, "along_x_y_and_z_at_300_k_w_per_m_k": [0.836, 0.758, 0.673], "by_temperature_w_per_m_k": {"100 K": 0.459, "150 K": 0.582, "200 K": 0.664, "250 K": 0.718, "300 K": 0.755, "400 K": 0.8, "500 K": 0.824, "600 K": 0.838}}, "dielectric_response": {"method": "Perturbation theory in r²SCAN+rVV10 by our DFT code, on a shifted 2×2×2 mesh, with the ions' part from the harmonic modes at Γ. One soft mode can dominate that part in a cell.", "known_error": "These weren't themselves checked against measurements. In 356 oxide cells both constants were a median 2% above those of a method in VASP, whose static constant erred by about 25% against measured oxides. That one was 1.6 to 1.8 times too high for five of nine films with much La or Zr, and only 0.4 to 0.6 of the four highest measured constants, those of Nb₂O₅, SrTa₂O₆, LaLuO₃ and a bismuth borate.", "electronic_dielectric_constant": 3.91, "static_dielectric_constant": 10.8, "mean_born_charges_e": {"Ga": 2.76, "Mg": 2.01, "O": -2.0, "Zn": 2.03}}, "notes_on_the_results": {"remarks": ["2 of the 6 melts showed Bragg peaks at first, and ended amorphous only when cooled again, faster."]}, "run_times": ["r²SCAN+rVV10 relaxation, perturbation theory with a field and Allen–Feldman sums in our DFT code (98 atoms): 660 s on 16 vCPUs (AMD EPYC)."]}